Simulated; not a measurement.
{"material": "amorphous SiO₂/largely crystalline HfO₂ with an oxide layer of 75% Te and 25% Dy", "family": "dipole layers between amorphous silica and largely crystalline hafnia", "design": {"dopant": "Te", "codopant": "Dy", "share": 25}, "added_cations_1e14_per_cm2": {"Dy": 1.81, "Te": 5.44}, "method": "Learned potentials made this structure. NEP89 quenched the two films, and PET-MAD relaxed them, and then, with every mass set to 25 u, melted the middle of the stack at 5000 K, held it at 3200 K for 4.5 ps, cooled it to 1400 K in 9 ps and then to 100 K, and relaxed it. r²SCAN in our DFT code at 500 eV (PAW, Γ point, dipole correction) then relaxed it for up to 12 steps, towards 0.12 eV/Å. Atoms tagged 0 stayed where the potentials put them, and those tagged 2 moved as one body. The undoped stacks' and crystalline oxides' values were calculated beforehand in our DFT code, with the same PAW files. A threshold shift is the vacuum step of a blank, which is the same stack with a layer of HfO₂, less this stack's. The learned potential is poor for open 4f shells, so it melted Y in place of Dy, and only the DFT relaxation tells the two apart. There Dy is trivalent, with its 4f electrons held in the core, so their levels are left out of the gap.", "check_against_measurements": "This method missed its check: for six elements, differences between mean shifts were 0.32 V off, where 0.25 was allowed and predicting no change gives 0.44. That supports a large change's direction, and not its size. The other quantities are unchecked. Measured with Dy alone, in other stacks: about −0.25 V from a 1 nm cap, of which an unknown share reached the interface (Van Elshocht et al., Journal of Vacuum Science and Technology B 27, 209, 2009). No measured shift was compared for Te.", "limits": "There is no silicon channel, gate metal or fixed charge, and the layer was put at the interface by hand. The potentials have no explicit long-range electrostatics. PET-MAD's energies favour large dipoles more than r²SCAN's do, so it probably exaggerates differences between layers. The slab's free faces can set its gap. The melt's height is fixed by an assumed volume for each oxide, which the added thickness mostly repeats.", "note": "This is one small glass. Its step scatters from glass to glass by 0.6 to 1.2 V, depending on the layer, so only the mean of many is a prediction. A state's shares are as our DFT code divides it among the atoms, and another division would give other shares.", "caution": "Some of these results are doubtful; see the notes after them.", "zero_of_the_shifts": "The blank only adds HfO₂ to HfO₂, which should shift nothing, yet its vacuum step lies 0.26 ± 0.05 V from that of the stack with no layer, for an unknown cause. So the zero of these shifts is unsure by about that much, and those from the blank were mostly more negative than the measured ones.", "threshold_shift_of_all_cells_V": {"mean": -0.775, "standard_error": 0.076, "cells": 127, "mean_from_the_stack_with_no_layer": -0.503}, "r2SCAN": {"vacuum_step_hafnia_less_silica_eV": -2.238, "slab_gap_eV": 2.806, "highest_filled_state_shares": {"O": 0.94, "Si": 0.04, "Hf": 0.0, "Te": 0.0, "Dy": 0.03}, "lowest_empty_state_shares": {"O": 0.42, "Si": 0.0, "Hf": 0.15, "Te": 0.42, "Dy": 0.01}, "threshold_shift_V": 0.689, "largest_force_left_eV_per_angstrom": 0.255, "dopants": {"Dy": {"effective_coordination_number": 4.56, "oxygen_bond_angstrom": 2.188, "share_of_its_oxygens_on_Si": 0.78, "share_of_its_oxygens_on_Hf": 0.22}, "Te": {"effective_coordination_number": 3.18, "oxygen_bond_angstrom": 1.921, "share_of_its_oxygens_on_Si": 0.11, "share_of_its_oxygens_on_Hf": 0.72}}, "Si_O_Si_bridges": 43, "oxygens_on_one_Si": 10, "O_O_bonds": 0}, "structure_from_the_learned_potentials": {"cell_angstrom": [10.5, 10.5, 30.0], "elements": "O O Si O O O O O O O Si O O O Si Si O O Si Si O O Si Si O O Si O Si Si O Si Si Si Si Si O Si Si O Si O Si O O O O O Si O O O O O O Si O O O O O O O Si O O Si O O O O O Hf O O Hf O O O O O Hf Hf Hf O Hf O O O O Hf O O O Hf O O Hf Hf O O O O O O O Hf O O O Hf Hf Hf O O O O O O O O Hf O O O Hf Hf Hf O Hf O Hf O O Hf O O O O Hf Hf Hf O O O Te O Dy Te O O O O Dy O Te Te O O Te Te O O O O O O", "tags": "01011101001011010000100101111100011100000000010100001111011111011111100021121221221111222221221111221121121221112112212122112112122221121122122111111111111111111111111", "positions_angstrom": [[8.918, 8.432, 8.407], [10.302, 9.357, 16.291], [9.775, 1.052, 7.174], [8.101, 10.316, 10.066], [9.279, 8.034, 10.867], [5.876, 0.769, 11.235], [4.837, 8.443, 8.005], [0.582, 7.353, 17.736], [6.283, 1.078, 8.621], [0.777, 1.049, 6.586], [6.2, 8.149, 11.849], [5.702, 6.305, 5.577], [0.499, 0.23, 11.056], [4.763, 6.6, 9.94], [7.134, 6.383, 6.449], [0.851, 10.052, 12.512], [3.78, 4.45, 5.322], [2.109, 9.531, 5.461], [1.842, 8.138, 6.303], [5.511, 2.351, 7.975], [7.508, 8.56, 12.769], [2.535, 3.349, 7.276], [4.111, 5.93, 5.973], [8.848, 3.458, 10.446], [6.579, 3.515, 7.753], [10.104, 9.137, 13.063], [0.441, 1.415, 9.987], [3.307, 5.868, 11.859], [9.054, 8.085, 12.466], [8.249, 8.731, 9.837], [4.159, 5.885, 7.597], [8.142, 3.76, 7.475], [2.794, 3.078, 8.845], [9.038, 3.442, 16.556], [2.209, 4.762, 11.388], [9.933, 5.208, 12.508], [8.94, 2.442, 6.874], [2.239, 0.499, 6.159], [9.228, 8.556, 6.817], [8.087, 7.658, 6.047], [5.133, 6.892, 8.44], [8.111, 5.044, 6.45], [3.501, 2.99, 6.011], [4.367, 2.756, 9.044], [4.866, 2.257, 6.501], [10.303, 2.748, 10.672], [2.849, 6.98, 5.654], [5.335, 4.273, 11.188], [3.508, 9.333, 8.335], [3.264, 0.193, 7.441], [6.653, 6.576, 7.991], [2.259, 8.384, 7.872], [6.763, 8.209, 10.294], [2.497, 3.472, 12.35], [0.929, 0.69, 13.631], [3.489, 9.752, 11.562], [0.204, 7.961, 6.359], [0.753, 5.442, 11.57], [7.711, 2.339, 10.575], [5.858, 6.622, 12.27], [4.811, 8.939, 12.094], [4.889, 1.497, 17.33], [8.663, 4.085, 8.986], [6.973, 0.959, 10.127], [3.453, 9.648, 9.913], [8.74, 4.599, 11.572], [4.854, 5.759, 11.323], [1.884, 1.833, 9.369], [10.33, 4.233, 13.698], [9.102, 10.183, 6.564], [2.8, 1.732, 5.229], [9.939, 0.973, 8.793], [10.256, 7.856, 24.345], [3.158, 10.396, 19.205], [3.464, 5.385, 19.061], [6.756, 2.608, 24.347], [2.974, 7.853, 18.599], [1.509, 3.902, 24.719], [3.256, 1.133, 22.958], [4.937, 7.8, 20.331], [10.255, 9.108, 22.761], [3.256, 2.607, 24.345], [1.79, 3.069, 17.25], [10.038, 8.541, 20.648], [1.612, 10.297, 21.227], [8.356, 6.062, 18.849], [8.506, 1.462, 24.771], [3.256, 6.384, 22.959], [6.757, 6.383, 22.959], [8.505, 9.151, 24.719], [8.507, 5.271, 23.246], [8.52, 10.087, 21.044], [10.257, 6.386, 22.955], [1.505, 1.46, 24.769], [1.409, 1.078, 19.707], [2.133, 4.926, 16.343], [4.937, 10.286, 21.127], [10.464, 3.91, 20.607], [3.256, 7.857, 24.346], [5.006, 1.461, 24.771], [5.659, 2.526, 13.934], [1.616, 5.138, 21.105], [10.256, 1.134, 22.959], [6.807, 0.618, 15.544], [8.398, 7.529, 17.443], [5.007, 6.711, 24.771], [3.252, 3.808, 20.61], [6.755, 9.106, 22.763], [10.255, 3.858, 22.765], [7.078, 1.987, 19.777], [6.659, 9.048, 20.638], [1.539, 9.465, 17.341], [6.758, 7.856, 24.346], [1.514, 7.756, 20.708], [4.337, 6.577, 16.477], [5.002, 3.902, 24.72], [8.503, 3.903, 24.721], [1.814, 7.741, 15.612], [6.756, 1.134, 22.959], [4.873, 2.557, 20.563], [8.509, 6.71, 24.771], [5.006, 0.021, 23.246], [8.087, 7.698, 20.196], [9.925, 1.993, 19.836], [3.256, 3.857, 22.761], [4.938, 0.999, 19.266], [6.53, 3.861, 20.622], [1.505, 0.021, 23.244], [6.574, 5.183, 19.087], [5.006, 5.271, 23.247], [5.006, 9.151, 24.719], [8.505, 0.022, 23.246], [6.756, 3.856, 22.763], [9.38, 6.63, 13.101], [3.186, 8.959, 20.652], [1.504, 9.152, 24.717], [3.184, 10.006, 16.354], [4.944, 4.977, 21.203], [3.256, 9.106, 22.762], [10.256, 2.607, 24.347], [1.502, 6.3, 19.226], [1.505, 5.272, 23.247], [1.505, 6.711, 24.771], [8.488, 4.527, 20.859], [3.353, 0.741, 12.107], [7.363, 1.811, 14.257], [1.222, 1.021, 17.638], [4.665, 2.407, 11.924], [9.877, 7.524, 16.229], [2.895, 2.532, 18.941], [6.39, 10.093, 18.984], [2.866, 2.316, 15.65], [0.068, 3.022, 16.176], [1.259, 2.685, 13.967], [0.269, 9.672, 19.165], [8.478, 1.016, 18.929], [2.9, 6.277, 15.252], [0.889, 4.292, 18.779], [2.433, 4.327, 9.819], [4.665, 6.798, 18.473], [4.278, 0.901, 15.652], [2.129, 9.063, 12.217], [8.015, 3.348, 15.293], [1.54, 2.615, 21.043], [8.422, 2.324, 17.571], [10.085, 6.313, 19.938], [8.982, 4.862, 17.336]]}, "structure_after_r2SCAN": {"cell_angstrom": [10.5, 10.5, 30.0], "elements": "O O Si O O O O O O O Si O O O Si Si O O Si Si O O Si Si O O Si O Si Si O Si Si Si Si Si O Si Si O Si O Si O O O O O Si O O O O O O Si O O O O O O O Si O O Si O O O O O Hf O O Hf O O O O O Hf Hf Hf O Hf O O O O Hf O O O Hf O O Hf Hf O O O O O O O Hf O O O Hf Hf Hf O O O O O O O O Hf O O O Hf Hf Hf O Hf O Hf O O Hf O O O O Hf Hf Hf O O O Te O Dy Te O O O O Dy O Te Te O O Te Te O O O O O O", "tags": "01011101001011010000100101111100011100000000010100001111011111011111100021121221221111222221221111221121121221112112212122112112122221121122122111111111111111111111111", "positions_angstrom": [[8.918, 8.432, 8.407], [10.227, 8.581, 16.127], [9.775, 1.052, 7.174], [8.127, 10.27, 10.086], [9.208, 7.868, 10.833], [5.903, 0.721, 11.225], [4.837, 8.443, 8.005], [0.46, 6.671, 17.661], [6.283, 1.078, 8.621], [0.777, 1.049, 6.586], [6.188, 8.135, 11.834], [5.702, 6.305, 5.577], [0.52, 0.162, 11.008], [4.74, 6.604, 9.941], [7.134, 6.383, 6.449], [0.838, 9.924, 12.441], [3.78, 4.45, 5.322], [2.109, 9.531, 5.461], [1.842, 8.138, 6.303], [5.511, 2.351, 7.975], [7.509, 8.516, 12.75], [2.535, 3.349, 7.276], [4.111, 5.93, 5.973], [8.864, 3.42, 10.437], [6.579, 3.515, 7.753], [10.111, 8.995, 12.96], [0.46, 1.381, 9.974], [3.315, 5.83, 11.87], [9.025, 7.963, 12.432], [8.233, 8.681, 9.828], [4.159, 5.885, 7.597], [8.142, 3.76, 7.475], [2.794, 3.078, 8.845], [9.094, 2.614, 16.288], [2.214, 4.755, 11.344], [9.979, 5.121, 12.55], [8.94, 2.442, 6.874], [2.239, 0.499, 6.159], [9.228, 8.556, 6.817], [8.087, 7.658, 6.047], [5.133, 6.892, 8.44], [8.111, 5.044, 6.45], [3.501, 2.99, 6.011], [4.367, 2.756, 9.044], [4.866, 2.257, 6.501], [10.318, 2.702, 10.684], [2.849, 6.98, 5.654], [5.374, 4.28, 11.157], [3.508, 9.333, 8.335], [3.264, 0.193, 7.441], [6.653, 6.576, 7.991], [2.259, 8.384, 7.872], [6.725, 8.212, 10.276], [2.522, 3.411, 12.218], [0.869, 0.516, 13.602], [3.492, 9.734, 11.556], [0.204, 7.961, 6.359], [0.756, 5.416, 11.578], [7.726, 2.299, 10.562], [5.845, 6.616, 12.267], [4.827, 8.955, 12.108], [4.831, 0.68, 17.103], [8.663, 4.085, 8.986], [6.998, 0.916, 10.105], [3.474, 9.677, 9.911], [8.782, 4.49, 11.637], [4.856, 5.75, 11.312], [1.911, 1.826, 9.393], [10.484, 4.207, 13.76], [9.102, 10.183, 6.564], [2.8, 1.732, 5.229], [9.939, 0.973, 8.793], [10.19, 6.889, 24.156], [3.04, 9.431, 18.943], [3.502, 4.462, 18.95], [6.689, 1.641, 24.158], [3.014, 6.895, 18.41], [1.442, 2.935, 24.53], [3.19, 0.166, 22.769], [4.93, 6.863, 20.176], [10.188, 8.141, 22.572], [3.19, 1.64, 24.156], [1.77, 2.185, 17.132], [10.044, 7.718, 20.403], [1.543, 9.335, 21.024], [8.294, 5.183, 18.654], [8.44, 0.496, 24.583], [3.19, 5.417, 22.771], [6.691, 5.416, 22.77], [8.438, 8.184, 24.53], [8.44, 4.304, 23.058], [8.453, 9.209, 20.882], [10.191, 5.419, 22.767], [1.439, 0.494, 24.581], [1.325, 0.196, 19.553], [1.942, 4.493, 16.756], [4.853, 9.354, 20.918], [10.385, 3.071, 20.43], [3.19, 6.89, 24.158], [4.939, 0.494, 24.582], [5.674, 2.306, 13.742], [1.582, 4.222, 20.919], [10.189, 0.167, 22.77], [6.538, 0.123, 15.127], [8.294, 6.642, 17.214], [4.94, 5.744, 24.582], [3.197, 2.88, 20.446], [6.689, 8.14, 22.574], [10.189, 2.891, 22.576], [7.033, 1.22, 19.323], [6.641, 8.193, 20.428], [1.55, 8.704, 17.094], [6.691, 6.889, 24.157], [1.422, 6.836, 20.368], [4.378, 5.648, 16.309], [4.936, 2.935, 24.531], [8.436, 2.936, 24.532], [1.96, 7.104, 15.605], [6.69, 0.167, 22.771], [4.85, 1.609, 20.403], [8.442, 5.744, 24.583], [4.94, -0.946, 23.058], [8.136, 6.854, 19.956], [9.827, 1.14, 19.604], [3.189, 2.89, 22.572], [4.819, 0.121, 19.027], [6.481, 2.934, 20.441], [1.438, -0.946, 23.055], [6.519, 4.298, 18.942], [4.939, 4.304, 23.058], [4.939, 8.184, 24.531], [8.438, -0.945, 23.057], [6.689, 2.889, 22.574], [9.337, 6.526, 13.128], [3.129, 7.995, 20.422], [1.438, 8.185, 24.528], [3.059, 9.482, 16.035], [4.895, 4.024, 21.035], [3.19, 8.139, 22.573], [10.19, 1.64, 24.158], [1.477, 5.306, 18.834], [1.439, 4.305, 23.058], [1.438, 5.744, 24.583], [8.402, 3.64, 20.766], [3.334, 0.706, 12.169], [7.227, 1.288, 13.875], [1.152, 0.264, 17.449], [4.641, 2.387, 11.78], [9.822, 6.75, 16.098], [2.918, 1.551, 18.818], [6.277, 9.206, 18.785], [2.951, 1.967, 15.494], [0.167, 2.415, 15.92], [1.347, 2.489, 13.792], [0.165, 8.931, 18.956], [8.454, 0.194, 18.604], [2.776, 5.469, 15.345], [0.921, 3.266, 18.649], [2.42, 4.361, 9.767], [4.7, 5.866, 18.354], [4.22, 0.341, 15.356], [2.146, 8.986, 12.152], [8.121, 2.626, 14.996], [1.447, 1.698, 20.878], [8.623, 1.27, 17.095], [10.068, 5.172, 19.639], [8.923, 3.9, 17.257]]}, "notes_on_the_results": {"known_limit": "Where our DFT code holds a lanthanide's 4f shell in the core, it uses pslibrary's PAW files with an added f projector. That projector was set by agreement with VASP, so a repeat in VASP isn't wholly independent. "}, "run_times": ["melt and quench of 2 cells with the learned potential PET-MAD, 64 runs (167 atoms): 2,079 to 9,464 s each on 4 vCPUs (AMD EPYC, Intel Xeon).", "r²SCAN relaxation in our DFT code, 127 runs (167 atoms): 166 to 764 s each on 16 vCPUs (AMD EPYC, Intel Xeon).", "HSE06 single point in our DFT code, 4 runs (167 atoms): 463 to 773 s each on 16 vCPUs (AMD EPYC)."]}